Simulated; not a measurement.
{"formula": "Ba2NdSbO6", "space_group": "R-3", "property": "point defect", "of": {"defect": "interstitial H"}, "method": {"name": "HSE06 supercell at one k-point, with the atoms held where r²SCAN left them after a search in PBEsol, and corrected for its size", "program": "VASP 6.6.1, with our DFT code for the band gap and the permittivities, and pydefect 0.10.1 for the correction", "known_error": "Hydrogen's levels were 0.09 eV from measured ones on average in eight semiconductors, though in wide gaps it came out deep where a shallow state is also seen."}, "notes": ["Charges from +1 to −1 were calculated, in a supercell of 60 atoms whose images lie 10.5 Å apart. There, at one mean-value k-point, away from Γ, VASP relaxed ten defect structures with PBEsol, and then, with r²SCAN, the best at each charge that the defect held. A relaxation stops, often at its first step in the second functional, once it is predicted to gain under 4 meV more in the first or 8 meV in the second, and that gain is counted. One that runs out of steps may have up to 50 meV left. The size correction (after Kumagai and Oba) uses a static permittivity of 21 to 26 by axis.", "Only its likeliest places were calculated, so a lower one may have been missed. Only the nearest neighbours are listed, so longer bonds may be left out.", "The remaining notes are on the crystal's structure and ground state.", "Nd is calculated as trivalent, with its 4f electrons held in the core, so their moment and levels are left out. Its PAW file is pslibrary's, regenerated with an added f projector that was set by agreement with VASP.", "The gap in r²SCAN is usually too narrow, but the 4f levels that are left out, above all Pr's and Tb's, can really lie inside a wide gap, and make the real one narrower still.", "The ground state's values with spin–orbit coupling are our DFT code's without it, plus the changes that VASP finds in r²SCAN, since our DFT code can't add it with our PAW files that hold 4f electrons in the core."], "caution": "Some of these results are doubtful; see the notes after them.", "values": {"host_band_gap_eV": 5.73, "stable_charges": [1, -1], "transition_levels": [{"charges": "+1/-1", "above_valence_band_eV": 4.01, "below_conduction_band_eV": 1.72}]}, "structure": {"cell": {"a": 6.087, "c": 14.798}, "sites": [["Ba", "6c", 0, 0, 0.251], ["Nd", "3a", 0, 0, 0], ["Sb", "3b", 0, 0, 0.5], ["O", "18f", 0.0273, 0.4727, 0.2443]], "relaxed_in": "r²SCAN", "starting_structure": "a calculated one from the Materials Project"}, "ground_state": {"method": "r²SCAN", "program": "our DFT code", "energy_above_hull_meV_per_atom": 0, "magnetic_order_without_4f_moments": "none"}, "notes_on_the_results": {"notes": ["VASP then ran HSE06 on three of the defect's structures and on the perfect cell, with the atoms held. Those are the states that were stable in r²SCAN or might become so, and the hybrid hasn't tested any other charge. The valence-band top is the perfect cell's highest level, moved by r²SCAN's step from its k-point to the true top, and the gap of 5.7 eV is HSE06's by our DFT code. These values leave out spin–orbit coupling, which hardly changes the ground state's gap. The 4f electrons of Nd are held in the core, so any band edge, level or trapping that they would bring is left out.", "As the Fermi level rises through the gap, the defect's charge goes from +1 to −1. (+1/−1) lies 4.01 eV above the valence-band top and 1.72 eV below the conduction-band bottom. It takes more than one electron at once (negative U), and there the charge 0 lies 0.75 eV higher.", "Counting from the valence-band top, the study from r²SCAN's energies, in the same gap, has (+1/−1) at 3.94 eV.", "At a charge of +1, it has 1 O at 0.99 Å. At a charge of −1, it has 1 Nd at 2.13 Å, 2 O at 2.34 to 2.38 Å and 2 Ba at 2.37 Å.", "HSE06 often makes so wide a gap too narrow, by a few tenths of an eV or, in the widest, by over 2 eV, so levels may lie further from one edge or both than is given, and one just inside the true gap may be missed."]}, "run_times": {"this_property": ["Our DFT code, r²SCAN single point (10 atoms, 4×4×4 k-mesh): 4 s on 4 vCPUs (AMD EPYC).", "Our DFT code, HSE06 single point with band energies (10 atoms, 3×3×3 k-mesh, bands at 1 k-point): 17 s on 16 vCPUs (Intel Xeon).", "Our DFT code, r²SCAN single point with band energies (10 atoms, 5×5×5 k-mesh, bands at 4 k-points): 8 s on 4 vCPUs (Intel Xeon).", "Our DFT code, r²SCAN DFPT Γ-point phonons, permittivity and Born charges with their ground state (10 atoms, 4×4×4 k-mesh, 4×4×4 k-mesh for the field's response in a reduced basis, 8×8×8 k-mesh for the sum of the electric susceptibility): 2.8 min on 16 vCPUs (AMD EPYC).", "pydefect, finite-size charge corrections, 12 runs: 2 to 3 s each on 4 vCPUs (AMD EPYC), summing to 26 s.", "Its runs, timed or not, include those on the perfect crystal, and the semilocal search for the defect's structures."]}}